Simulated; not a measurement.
{"formula": "Rb2Ac2PaS6", "space_group": "C2/m", "property": "electric field gradients and quadrupole couplings", "method": {"name": "r²SCAN+rVV10", "program": "dft", "known_error": "In our tests on 74 crystals, none a known magnet or with a U, 83 quadrupole couplings lay typically 10% from the measured ones, but small ones can be far off, and in four salts with nearly degenerate d orbitals Fe's Mössbauer splittings were mostly 1.6 to 3 times too large."}, "notes": ["The gradients are for atoms at rest. Vzz is the tensor's principal value of largest size. A coupling is the size of eQVzz/h, for the isotope's tabulated quadrupole moment Q (Stone, IAEA, INDC(NDS)-0833, 2021). A site's number counts its element's sites in the structure's order.", "Spin–orbit coupling is left out, which can move the gradients at and beside Pa. In our tests it moved some heavy elements' by next to nothing, and Bi's in Bi₂Se₃ by over half.", "We haven't compared a gradient at Ac with measurement, so the known error doesn't cover it.", "The gradients are those of the magnetic state, whose order, uneven filling of the orbitals or slight distortion can give a site a gradient or an asymmetry that the structure's symmetry forbids. Where it makes a site's atoms differ, the largest is given. An NQR line leaves out the hyperfine field of that order, which would split it.", "The remaining notes are on the crystal's structure and ground state.", "Few compounds of Pa have been made, so a missing competing phase is likelier than usual.", "A partly filled 5f shell has several states in r²SCAN, and a calculation can end in one that is up to 0.1 eV per atom above the lowest, with another gap and another ranking of the magnetic orders.", "r²SCAN puts the filled 5f levels of protactinium too high and the empty ones too low, so the real gap may be much wider than r²SCAN's.", "With spin–orbit coupling a gap in r²SCAN+rVV10 is usually too narrow, so it needn't be nearer the real one than the gap without.", "r²SCAN+rVV10 can choose the wrong magnetic order, or give one to a crystal that really has none."], "caution": "Some of these results are doubtful; see the notes after them.", "values": {"sites": {"Rb": {"Vzz_1e21_V_per_m2": -3.62, "asymmetry": 0.16, "Vzz_axis": "at 51° to its shortest bond (to S)", "isotope": "87Rb", "quadrupole_coupling_size_MHz": 11.7, "highest_NQR_line_MHz": 5.86}, "Ac": {"Vzz_1e21_V_per_m2": 20.1, "asymmetry": 0.07}, "Pa": {"Vzz_1e21_V_per_m2": null}, "S1": {"Vzz_1e21_V_per_m2": -0.59, "asymmetry": 0.73, "isotope": "33S", "quadrupole_coupling_size_MHz": 0.997, "highest_NQR_line_MHz": 0.54}, "S2": {"Vzz_1e21_V_per_m2": -0.6, "asymmetry": 0.81, "isotope": "33S", "quadrupole_coupling_size_MHz": 1.01, "highest_NQR_line_MHz": 0.556}}}, "structure": {"cell": {"a": 7.532, "b": 12.854, "c": 8.076, "beta": 108.04}, "sites": [["Rb", "4g", 0, 0.17, 0], ["Ac", "4h", 0, 0.3351, 0.5], ["Pa", "2c", 0, 0, 0.5], ["S", "4i", 0.239, 0, 0.3034], ["S", "8j", 0.2196, 0.1573, 0.6953]], "relaxed_in": "r²SCAN+rVV10", "starting_structure": "a calculated one from the Alexandria database"}, "ground_state": {"method": "r²SCAN+rVV10", "program": "dft", "energy_above_hull_meV_per_atom": 66, "magnetic_order": "ferromagnetic", "kind_of_order_is_decided_in_this_method": false}, "notes_on_the_results": {"notes": ["In 10²¹ V/m², Vzz comes out as +12.6 (asymmetry 0.43) at Pa. That isn't given as a value, since the f shell may be partly filled, and this calculation can't be relied on for which of its orbitals are filled.", "Where the asymmetry is near 1, Vzz's sign and axis say little.", "The remaining notes are on the crystal's structure and ground state.", "The ground state's moments on protactinium are the spins alone, without the orbital moments that spin–orbit coupling brings. The real moments on protactinium, and their order, may be quite different, or they may vanish.", "The magnetic order is undecided, since the lowest states are too close to rank with confidence. The spins lie 7.4 Å or more apart and hardly couple, so they would be paramagnetic at all but the lowest temperatures."]}, "run_times": {"this_property": ["r²SCAN+rVV10 single point with electric field gradients (11 atoms, 108 k-points, spin-polarised): 44 s on 16 vCPUs (Intel Xeon)."]}}